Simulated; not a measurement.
{"formula": "C16H13BrN2O3", "space_group": "Cc", "property": "refractive index and optical absorption", "method": {"name": "r²SCAN+rVV10 by independent particles, moved to HSE06's gap, without excitons, local fields, phonons or spin–orbit coupling", "program": "dft", "known_error": "In our tests on three crystals of molecules or rare-gas atoms the refractive index was 6 to 9% too high, partly because their relaxed cells are denser than the measured ones."}, "notes": ["Local fields, which are strong in a molecule or a molecular ion, would lower the index most along its bonds, and can halve the birefringence, though they hardly changed a carbonate's.", "The onsets rest on HSE06's gap, which is too narrow in such crystals, and leave out excitons, which lower a real edge and so take back much of that error, or reverse it. In our two tests, that gap lay 0.3 and 0.4 eV above the measured edge of absorption.", "Coordinates of k are in the reciprocal axes of the conventional cell.", "The remaining notes are on the crystal's structure and ground state.", "In a crystal of molecules, the gap in r²SCAN+rVV10 was typically 35 to 45% narrower than by G₀W₀ in our tests."], "structure": {"cell": {"a": 24.923, "b": 4.609, "c": 12.3, "beta": 99.04}, "sites": [["C", "4a", 0, -0.0078, 0], ["C", "4a", 0.004, 0.0803, 0.3059], ["C", "4a", 0.0429, 0.1899, 0.004], ["C", "4a", 0.0464, 0.1163, 0.8072], ["C", "4a", 0.0642, 0.2494, 0.9071], ["C", "4a", 0.0737, 0.3624, 0.0875], ["C", "4a", 0.1095, 0.4843, 0.5369], ["C", "4a", 0.148, 0.2644, 0.5847], ["C", "4a", 0.2367, 0.228, -0.0063], ["C", "4a", 0.2754, 0.4516, 0.0372], ["C", "4a", 0.2809, 0.4579, 0.6473], ["C", "4a", 0.3087, 0.4222, 0.4686], ["C", "4a", 0.3189, 0.2499, 0.6873], ["C", "4a", 0.3482, 0.2199, 0.5088], ["C", "4a", 0.353, 0.1379, 0.6184], ["C", "4a", 0.4809, 0.3604, 0.9004], ["H", "4a", 0.0655, 0.159, 0.7356], ["H", "4a", 0.0703, 0.3753, 0.1737], ["H", "4a", 0.1723, 0.1734, 0.4324], ["H", "4a", 0.1717, 0.4408, 0.2699], ["H", "4a", 0.1801, 0.1119, 0.2499], ["H", "4a", 0.2333, 0.1726, 0.9065], ["H", "4a", 0.2548, 0.4477, 0.2006], ["H", "4a", 0.3038, 0.4833, 0.3826], ["H", "4a", 0.3228, 0.1753, 0.7717], ["H", "4a", 0.3749, 0.1303, 0.4558], ["H", "4a", 0.448, 0.2046, 0.895], ["H", "4a", 0.4824, 0.4406, 0.0727], ["H", "4a", 0.4884, 0.3053, 0.7306], ["O", "4a", 0.1046, 0.4508, 0.9269], ["O", "4a", 0.1544, 0.2222, 0.6859], ["O", "4a", 0.188, 0.2658, 0.3051], ["N", "4a", 0.1739, 0.1116, 0.5147], ["N", "4a", 0.2088, 0.0985, 0.0587], ["Br", "4a", 0.4077, 0.129, 0.1783]], "relaxed_in": "r²SCAN+rVV10", "starting_structure": "a measured one from the Crystallography Open Database"}, "values": {"refractive_index_at_long_wavelengths": 1.93, "electronic_permittivity": 3.73, "refractive_index_at_589_nm": 2.07, "refractive_index_at_589_nm_by_polarisation": {"nearly perpendicular to the ab plane": 1.94, "along b": 2.12, "at 4° from a": 2.14}, "birefringence_at_long_wavelengths": 0.086, "birefringence_at_589_nm": 0.195, "abbe_number": 7.0, "onset_of_direct_absorption_at_1_per_μm_eV": 3.34, "onset_above_band_gap_eV": 0.14, "onset_of_direct_absorption_at_10_per_μm_eV": 3.34, "direct_absorption_at_589_nm_per_μm": 0, "efficiency_of_an_ideal_solar_cell_0.5_μm_thick_by_direct_absorption_percent": 2.0}, "ground_state": {"method": "r²SCAN+rVV10", "program": "dft", "energy_above_hull_meV_per_atom": 275, "magnetic_order": "none"}, "notes_on_the_results": {"notes": ["Every transition is moved up by 0.70 eV, which makes the least direct gap 3.34 eV, as in HSE06. The band gap in HSE06 is 3.19 eV, and without phonons nothing is absorbed between the two.", "The transition across r²SCAN+rVV10's least direct gap, at a point near k = (0, 0.37, 0), is allowed: its Kane energy 2|p|²/m is 2.22 eV, as a mean over polarisations. That is summed over the 2 transitions within about 0.03 eV of the lowest. Another strong transition lies only 0.11 eV higher, and isn't counted.", "The polarisations' onsets lie close together: their spread, from where one reaches 1 per μm to where all do, is 0.06 eV.", "Up to 10 eV, the mean ε₂, smoothed by 0.1 eV, has 6 peaks, of which the lowest in energy and the most prominent are 12 at 3.4 eV, 2.3 at 4.9 eV, 2.5 at 5.9 eV and 1.9 at 7.5 eV.", "Sunlight (AM1.5G) offers 1.1 mA/cm² above the band gap of 3.19 eV, of which a film 500 nm thick on a mirror, with no reflection at its front, absorbs 0.7 by direct transitions. With only the radiative loss of a perfect absorber with that gap, a film's efficiency would be 2.0%."]}, "run_times": {"this_property": ["HSE06 single point with band energies (70 atoms, 15 k-points, bands at 7 k-points): 85 s on 32 vCPUs (Intel Xeon).", "r²SCAN+rVV10 single point with independent-particle optics (70 atoms, 24 k-points, 12-point k-mesh for the optics, 281 bands, k·p interpolation between the k-points): 84 s on 16 vCPUs (Intel Xeon).", "r²SCAN+rVV10 single point with independent-particle optics (70 atoms, 24 k-points, 1 k-point for the optics, 98 empty bands): 84 s on 16 vCPUs (Intel Xeon).", "Together these used 90 vCPU-minutes."]}}